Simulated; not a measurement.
{"material": "amorphous Ta₀.₈Hf₀.₂O₂.₀₆N₀.₂₃ on 4H-SiC", "family": "amorphous insulators on GaN and silicon carbide", "design": {"channel": "4H-SiC", "host": "Ta", "guest": "Hf", "share": 0.2, "nitrogen": 0.1}, "what": "one periodic stack of amorphous Ta₀.₈Hf₀.₂O₂.₀₆N₀.₂₃ and 4H-SiC(0001), with two interfaces", "formula": "Hf6Ta24C120H24N8O72Si120", "method": "Quenched from the melt with the learned potential PET-MAD, and partly relaxed in r²SCAN with the channel's inner planes held. The barriers use this stack's line-up, HSE06 edges for the channel, and dielectric-dependent PBE0 edges for the vibrating glass. The channel is two mirrored halves, whose backs are capped with hydrogen and face each other across a gap.", "check_against_measurements": {"summary": "Barriers for holes were compared with 18 photoemission values from three groups, mostly of simple oxides on GaN. A change of insulator within one group's values was 0.63 eV off, against 1.03 eV for predicting no change, but among the metal oxides alone it was hardly better than predicting no change. Barriers for electrons failed the same check (1.6 eV off, no better than no change), and oxynitrides, the interface's own dipole and the other properties are unchecked.", "properties": {"barrier for holes": {"bar": "missed, with an error in a change of 0.63 eV, where 0.5 was allowed and predicting no change gives 1.03", "least_change_taken_as_resolved": "0.65 eV"}}, "failed": {"barrier for electrons": "an error in a change of 1.63 eV, against a bar of 0.50 and 1.60 for predicting no change"}}, "known_limit": "Against 12 measured cases on GaN and SiC, ten of this method's conduction edges were within about 0.8 eV, as often high as low. MgO's was about 3 eV too low, and that of an oxide of Al and Ti 1.5 eV too high. So a change in the barrier for electrons between insulators was no better than predicting none.", "caveats": ["By our own rule, a cell is partly crystallised if its cations' strongest Bragg peak is over half a perfect crystal's. Glassy ones have 0.15 to 0.4 of it, and some lie between.", "The hybrid's gaps of these glasses can miss those of real films by about 2 eV either way. Silica's is 9.9 eV against a measured 8.9 (Afanas'ev and Stesmans, 2000), and MgO's barriers on GaN are 2.3 eV for holes and 0.1 for electrons, against a measured 1.2 and 2.8 (Supardan and colleagues, 2019)."], "quench_ps": 13.8, "partly_crystallised": false, "strongest_bragg_peak_of_the_cations": 0.275, "barriers_ev": {"electrons": 0.227, "holes": 1.699}, "r2scan_gap_at_one_k_point_ev": 2.532, "largest_force_left_ev_angstrom": 0.211, "structure_from_learned_potential": {"lattice_angstrom": [[9.228, 5.328, 0.0], [-9.228, 5.328, 0.0], [0.0, 0.0, 45.73]], "sites_fractional": [["Si", 0.0006, 0.5018, 0.5986], ["Si", 0.1698, 0.8422, 0.5999], ["Si", 0.9948, 0.0001, 0.5997], ["Si", 0.1659, 0.3361, 0.5986], ["Si", 0.333, 0.6661, 0.5994], ["Si", 0.3351, 0.1708, 0.5985], ["Si", 0.4954, 0.5023, 0.6001], ["Si", 0.6654, 0.837, 0.5986], ["Si", 0.4974, 0.0007, 0.5997], ["Si", 0.6669, 0.339, 0.6005], ["Si", 0.8366, 0.6697, 0.6006], ["Si", 0.833, 0.1687, 0.5983], ["C", 0.1673, 0.6717, 0.5869], ["C", 0.3338, 0.0036, 0.5848], ["C", 0.1646, 0.1673, 0.5864], ["C", 0.3314, 0.5008, 0.5847], ["C", 0.4983, 0.8341, 0.5857], ["C", 0.501, 0.3381, 0.586], ["C", 0.6672, 0.6685, 0.5871], ["C", 0.832, 0.0025, 0.5849], ["C", 0.666, 0.1699, 0.5867], ["C", 0.8341, 0.5029, 0.586], ["C", 0.0007, 0.8365, 0.5859], ["C", 0.999, 0.3346, 0.5848], ["Si", 0.1669, 0.6679, 0.5447], ["Si", 0.3331, 0.0003, 0.5441], ["Si", 0.1661, 0.1664, 0.5445], ["Si", 0.3331, 0.5, 0.544], ["Si", 0.4995, 0.8333, 0.5443], ["Si", 0.5003, 0.3343, 0.5445], ["Si", 0.6667, 0.6667, 0.5449], ["Si", 0.8332, 0.0004, 0.5439], ["Si", 0.6664, 0.1674, 0.5447], ["Si", 0.8333, 0.5005, 0.5445], ["Si", 0.0002, 0.8339, 0.5445], ["Si", 0.9997, 0.3334, 0.5439], ["C", 0.1667, 0.5, 0.5306], ["C", 0.3333, 0.8333, 0.5306], ["C", 0.1667, 1.0, 0.5306], ["C", 0.3333, 0.3333, 0.5306], ["C", 0.5, 0.6667, 0.5306], ["C", 0.5, 0.1667, 0.5306], ["C", 0.6667, 0.5, 0.5306], ["C", 0.8333, 0.8333, 0.5306], ["C", 0.6667, 1.0, 0.5306], ["C", 0.8333, 0.3333, 0.5306], ["C", 0.0, 0.6667, 0.5306], ["C", 0.0, 0.1667, 0.5306], ["Si", 0.1667, 0.5, 0.4891], ["Si", 0.3333, 0.8333, 0.4891], ["Si", 0.1667, 1.0, 0.4891], ["Si", 0.3333, 0.3333, 0.4891], ["Si", 0.5, 0.6667, 0.4891], ["Si", 0.5, 0.1667, 0.4891], ["Si", 0.6667, 0.5, 0.4891], ["Si", 0.8333, 0.8333, 0.4891], ["Si", 0.6667, 1.0, 0.4891], ["Si", 0.8333, 0.3333, 0.4891], ["Si", 0.0, 0.6667, 0.4891], ["Si", 0.0, 0.1667, 0.4891], ["C", 0.1667, 0.6667, 0.4754], ["C", 0.3333, 0.0, 0.4754], ["C", 0.1667, 0.1667, 0.4754], ["C", 0.3333, 0.5, 0.4754], ["C", 0.5, 0.8333, 0.4754], ["C", 0.5, 0.3333, 0.4754], ["C", 0.6667, 0.6667, 0.4754], ["C", 0.8333, 0.0, 0.4754], ["C", 0.6667, 0.1667, 0.4754], ["C", 0.8333, 0.5, 0.4754], ["C", 0.0, 0.8333, 0.4754], ["C", 0.0, 0.3333, 0.4754], ["Si", 0.1667, 0.6667, 0.4341], ["Si", 0.3333, 0.0, 0.4341], ["Si", 0.1667, 0.1667, 0.4341], ["Si", 0.3333, 0.5, 0.4341], ["Si", 0.5, 0.8333, 0.4341], ["Si", 0.5, 0.3333, 0.4341], ["Si", 0.6667, 0.6667, 0.4341], ["Si", 0.8333, 0.0, 0.4341], ["Si", 0.6667, 0.1667, 0.4341], ["Si", 0.8333, 0.5, 0.4341], ["Si", 0.0, 0.8333, 0.4341], ["Si", 0.0, 0.3333, 0.4341], ["C", 1.0, 0.5, 0.4204], ["C", 0.1667, 0.8333, 0.4204], ["C", 0.0, 0.0, 0.4204], ["C", 0.1667, 0.3333, 0.4204], ["C", 0.3333, 0.6667, 0.4204], ["C", 0.3333, 0.1667, 0.4204], ["C", 0.5, 0.5, 0.4204], ["C", 0.6667, 0.8333, 0.4204], ["C", 0.5, 1.0, 0.4204], ["C", 0.6667, 0.3333, 0.4204], ["C", 0.8333, 0.6667, 0.4204], ["C", 0.8333, 0.1667, 0.4204], ["Si", 1.0, 0.5, 0.379], ["Si", 0.1667, 0.8333, 0.379], ["Si", 0.0, 0.0, 0.379], ["Si", 0.1667, 0.3333, 0.379], ["Si", 0.3333, 0.6667, 0.379], ["Si", 0.3333, 0.1667, 0.379], ["Si", 0.5, 0.5, 0.379], ["Si", 0.6667, 0.8333, 0.379], ["Si", 0.5, 1.0, 0.379], ["Si", 0.6667, 0.3333, 0.379], ["Si", 0.8333, 0.6667, 0.379], ["Si", 0.8333, 0.1667, 0.379], ["C", 0.1667, 0.6667, 0.3652], ["C", 0.3333, 0.0, 0.3652], ["C", 0.1667, 0.1667, 0.3652], ["C", 0.3333, 0.5, 0.3652], ["C", 0.5, 0.8333, 0.3652], ["C", 0.5, 0.3333, 0.3652], ["C", 0.6667, 0.6667, 0.3652], ["C", 0.8333, 0.0, 0.3652], ["C", 0.6667, 0.1667, 0.3652], ["C", 0.8333, 0.5, 0.3652], ["C", 0.0, 0.8333, 0.3652], ["C", 0.0, 0.3333, 0.3652], ["H", 0.1667, 0.6667, 0.3418], ["H", 0.3333, 0.0, 0.3418], ["H", 0.1667, 0.1667, 0.3418], ["H", 0.3333, 0.5, 0.3418], ["H", 0.5, 0.8333, 0.3418], ["H", 0.5, 0.3333, 0.3418], ["H", 0.6667, 0.6667, 0.3418], ["H", 0.8333, 0.0, 0.3418], ["H", 0.6667, 0.1667, 0.3418], ["H", 0.8333, 0.5, 0.3418], ["H", 0.0, 0.8333, 0.3418], ["H", 0.0, 0.3333, 0.3418], ["Si", 0.0016, 0.508, 0.9993], ["Si", 0.1635, 0.8398, 0.9972], ["Si", 0.0041, 0.0062, 1.0], ["Si", 0.1677, 0.3412, 0.9991], ["Si", 0.3317, 0.6703, 0.0003], ["Si", 0.3322, 0.1705, 0.0006], ["Si", 0.5021, 0.5063, 1.0], ["Si", 0.6686, 0.8356, 0.0006], ["Si", 0.5037, 0.0021, 0.999], ["Si", 0.6611, 0.3333, 0.9992], ["Si", 0.8334, 0.6707, 0.0004], ["Si", 0.8306, 0.1675, 0.0007], ["C", 0.1661, 0.6736, 0.0133], ["C", 0.3345, 0.0018, 0.0123], ["C", 0.1675, 0.1738, 0.0142], ["C", 0.3337, 0.5042, 0.0136], ["C", 0.5009, 0.8351, 0.0135], ["C", 0.4993, 0.3375, 0.0138], ["C", 0.6683, 0.6706, 0.0145], ["C", 0.8344, 0.0027, 0.014], ["C", 0.6659, 0.1699, 0.0137], ["C", 0.8314, 0.501, 0.0126], ["C", 0.9998, 0.8373, 0.0138], ["C", 0.9985, 0.3377, 0.013], ["Si", 0.1665, 0.6684, 0.0546], ["Si", 0.3332, 0.9995, 0.0542], ["Si", 0.1668, 0.1682, 0.055], ["Si", 0.3332, 0.5003, 0.0548], ["Si", 0.4999, 0.8335, 0.0549], ["Si", 0.4999, 0.334, 0.055], ["Si", 0.6671, 0.6676, 0.0553], ["Si", 0.8337, 0.0002, 0.0551], ["Si", 0.6663, 0.1673, 0.055], ["Si", 0.833, 0.4998, 0.0546], ["Si", 0.0004, 0.8342, 0.0548], ["Si", 0.9999, 0.3343, 0.0547], ["C", 0.1667, 0.5, 0.0687], ["C", 0.3333, 0.8333, 0.0687], ["C", 0.1667, 1.0, 0.0687], ["C", 0.3333, 0.3333, 0.0687], ["C", 0.5, 0.6667, 0.0687], ["C", 0.5, 0.1667, 0.0687], ["C", 0.6667, 0.5, 0.0687], ["C", 0.8333, 0.8333, 0.0687], ["C", 0.6667, 1.0, 0.0687], ["C", 0.8333, 0.3333, 0.0687], ["C", 0.0, 0.6667, 0.0687], ["C", 0.0, 0.1667, 0.0687], ["Si", 0.1667, 0.5, 0.1101], ["Si", 0.3333, 0.8333, 0.1101], ["Si", 0.1667, 1.0, 0.1101], ["Si", 0.3333, 0.3333, 0.1101], ["Si", 0.5, 0.6667, 0.1101], ["Si", 0.5, 0.1667, 0.1101], ["Si", 0.6667, 0.5, 0.1101], ["Si", 0.8333, 0.8333, 0.1101], ["Si", 0.6667, 1.0, 0.1101], ["Si", 0.8333, 0.3333, 0.1101], ["Si", 0.0, 0.6667, 0.1101], ["Si", 0.0, 0.1667, 0.1101], ["C", 0.1667, 0.6667, 0.1239], ["C", 0.3333, 0.0, 0.1239], ["C", 0.1667, 0.1667, 0.1239], ["C", 0.3333, 0.5, 0.1239], ["C", 0.5, 0.8333, 0.1239], ["C", 0.5, 0.3333, 0.1239], ["C", 0.6667, 0.6667, 0.1239], ["C", 0.8333, 0.0, 0.1239], ["C", 0.6667, 0.1667, 0.1239], ["C", 0.8333, 0.5, 0.1239], ["C", 0.0, 0.8333, 0.1239], ["C", 0.0, 0.3333, 0.1239], ["Si", 0.1667, 0.6667, 0.1652], ["Si", 0.3333, 0.0, 0.1652], ["Si", 0.1667, 0.1667, 0.1652], ["Si", 0.3333, 0.5, 0.1652], ["Si", 0.5, 0.8333, 0.1652], ["Si", 0.5, 0.3333, 0.1652], ["Si", 0.6667, 0.6667, 0.1652], ["Si", 0.8333, 0.0, 0.1652], ["Si", 0.6667, 0.1667, 0.1652], ["Si", 0.8333, 0.5, 0.1652], ["Si", 0.0, 0.8333, 0.1652], ["Si", 0.0, 0.3333, 0.1652], ["C", 1.0, 0.5, 0.1788], ["C", 0.1667, 0.8333, 0.1788], ["C", 0.0, 0.0, 0.1788], ["C", 0.1667, 0.3333, 0.1788], ["C", 0.3333, 0.6667, 0.1788], ["C", 0.3333, 0.1667, 0.1788], ["C", 0.5, 0.5, 0.1788], ["C", 0.6667, 0.8333, 0.1788], ["C", 0.5, 1.0, 0.1788], ["C", 0.6667, 0.3333, 0.1788], ["C", 0.8333, 0.6667, 0.1788], ["C", 0.8333, 0.1667, 0.1788], ["Si", 1.0, 0.5, 0.2202], ["Si", 0.1667, 0.8333, 0.2202], ["Si", 0.0, 0.0, 0.2202], ["Si", 0.1667, 0.3333, 0.2202], ["Si", 0.3333, 0.6667, 0.2202], ["Si", 0.3333, 0.1667, 0.2202], ["Si", 0.5, 0.5, 0.2202], ["Si", 0.6667, 0.8333, 0.2202], ["Si", 0.5, 1.0, 0.2202], ["Si", 0.6667, 0.3333, 0.2202], ["Si", 0.8333, 0.6667, 0.2202], ["Si", 0.8333, 0.1667, 0.2202], ["C", 0.1667, 0.6667, 0.234], ["C", 0.3333, 0.0, 0.234], ["C", 0.1667, 0.1667, 0.234], ["C", 0.3333, 0.5, 0.234], ["C", 0.5, 0.8333, 0.234], ["C", 0.5, 0.3333, 0.234], ["C", 0.6667, 0.6667, 0.234], ["C", 0.8333, 0.0, 0.234], ["C", 0.6667, 0.1667, 0.234], ["C", 0.8333, 0.5, 0.234], ["C", 0.0, 0.8333, 0.234], ["C", 0.0, 0.3333, 0.234], ["H", 0.1667, 0.6667, 0.2574], ["H", 0.3333, 0.0, 0.2574], ["H", 0.1667, 0.1667, 0.2574], ["H", 0.3333, 0.5, 0.2574], ["H", 0.5, 0.8333, 0.2574], ["H", 0.5, 0.3333, 0.2574], ["H", 0.6667, 0.6667, 0.2574], ["H", 0.8333, 0.0, 0.2574], ["H", 0.6667, 0.1667, 0.2574], ["H", 0.8333, 0.5, 0.2574], ["H", 0.0, 0.8333, 0.2574], ["H", 0.0, 0.3333, 0.2574], ["Ta", 0.1996, 0.8787, 0.8494], ["O", 0.8585, 0.6791, 0.6363], ["O", 0.0006, 0.7962, 0.8499], ["O", 0.1754, 0.8692, 0.6366], ["O", 0.0858, 0.5456, 0.818], ["Ta", 0.6765, 0.6955, 0.7074], ["Ta", 0.4443, 0.7754, 0.8843], ["N", 0.1424, 0.8488, 0.9597], ["O", 0.2806, 0.5411, 0.7563], ["O", 0.8683, 0.473, 0.8566], ["O", 0.1334, 0.8827, 0.9058], ["O", 0.5048, 0.9458, 0.9079], ["Ta", 0.9679, 0.1318, 0.8799], ["O", 0.286, 0.7832, 0.8675], ["O", 0.1659, 0.0421, 0.6812], ["O", 0.6667, 0.2651, 0.7338], ["Ta", 0.2151, 0.7474, 0.7126], ["O", 0.3425, 0.9448, 0.7001], ["O", 0.3177, 0.6134, 0.9081], ["O", 0.6706, 0.0578, 0.7593], ["O", 0.4678, 0.8403, 0.7941], ["O", 0.969, 0.1519, 0.6799], ["O", 0.6724, 0.3567, 0.6361], ["O", 0.3164, 0.6605, 0.9647], ["O", 0.6029, 0.7836, 0.912], ["Ta", 0.3649, 0.0415, 0.6594], ["O", 0.0544, 0.7352, 0.693], ["O", 0.3958, 0.1552, 0.9156], ["O", 0.0683, 0.6034, 0.9088], ["O", 0.6983, 0.5337, 0.7022], ["O", 0.9688, 0.9838, 0.6356], ["Ta", 0.5801, 0.3104, 0.9238], ["Ta", 0.4546, 0.7101, 0.7638], ["Ta", 0.9927, 0.3387, 0.6601], ["O", 0.8618, 0.3571, 0.6844], ["Ta", 0.902, 0.8613, 0.8222], ["O", 0.2689, 0.6485, 0.6894], ["Ta", 0.8881, 0.4125, 0.8939], ["O", 0.7707, 0.9278, 0.8058], ["O", 0.6917, 0.2535, 0.9005], ["Hf", 0.1346, 0.3343, 0.7652], ["N", 0.4782, 0.0004, 0.6365], ["Hf", 0.5567, 0.0455, 0.7196], ["O", 0.2566, 0.3025, 0.7935], ["O", 0.3229, 0.1655, 0.9656], ["Hf", 0.6649, 0.6575, 0.9343], ["O", 0.0206, 0.3528, 0.9128], ["O", 0.6727, 0.8356, 0.964], ["Hf", 0.0424, 0.6669, 0.7888], ["Hf", 0.6883, 0.3729, 0.6787], ["Ta", 0.0027, 0.1728, 0.9417], ["N", 0.1537, 0.3578, 0.9613], ["Ta", 0.7884, 0.2654, 0.7636], ["O", 0.8233, 0.1486, 0.9646], ["Ta", 0.3565, 0.534, 0.6648], ["O", 0.908, 0.2638, 0.8605], ["N", 0.5219, 0.6666, 0.6861], ["O", 0.4953, 0.6065, 0.7953], ["O", 0.8161, 0.4962, 0.9212], ["Ta", 0.9162, 0.3722, 0.8248], ["O", 0.8909, 0.9685, 0.8584], ["Ta", 0.7915, 0.9804, 0.6646], ["O", 0.0023, 0.4839, 0.6344], ["Ta", 0.1978, 0.0408, 0.9335], ["O", 0.3408, 0.1711, 0.6344], ["Ta", 0.2481, 0.2107, 0.8291], ["O", 0.8586, 0.7574, 0.9142], ["O", 0.638, 0.3176, 0.9634], ["N", 0.0242, 0.0314, 0.9629], ["O", 0.6234, 0.7329, 0.7453], ["O", 0.4528, 0.3642, 0.8369], ["O", 0.978, 0.2747, 0.7971], ["O", 0.5331, 0.0013, 0.964], ["N", 0.838, 0.8563, 0.6876], ["O", 0.5229, 0.1797, 0.6863], ["O", 0.8447, 0.1686, 0.6354], ["N", 0.8264, 0.0734, 0.9122], ["O", 0.2071, 0.8364, 0.8105], ["O", 0.1557, 0.2117, 0.734], ["O", 0.4596, 0.6389, 0.858], ["O", 0.4214, 0.833, 0.7368], ["O", 0.3328, 0.649, 0.6348], ["O", 0.7126, 0.1927, 0.8094], ["Ta", 0.9916, 0.7119, 0.931], ["O", 0.154, 0.3987, 0.6861], ["O", 0.0835, 0.0326, 0.8144], ["Ta", 0.6357, 0.9845, 0.8128], ["O", 0.1592, 0.3432, 0.6345], ["O", 0.6731, 0.8595, 0.6343], ["O", 0.9211, 0.7593, 0.7901], ["O", 0.3575, 0.3555, 0.6841], ["Hf", 0.998, 0.8352, 0.6632], ["Ta", 0.1721, 0.5273, 0.9376], ["O", 0.7301, 0.674, 0.8361], ["O", 0.3033, 0.0806, 0.8492], ["O", 0.0188, 0.5335, 0.9632], ["Ta", 0.535, 0.5639, 0.8318], ["O", 0.1217, 0.6821, 0.7499], ["O", 0.8302, 0.6707, 0.9646], ["O", 0.565, 0.4681, 0.9112], ["O", 0.4745, 0.5031, 0.6354], ["N", 0.1096, 0.1389, 0.9097], ["O", 0.9548, 0.3185, 0.743], ["Ta", 0.1714, 0.2141, 0.6939], ["O", 0.5786, 0.9303, 0.8503], ["Ta", 0.6499, 0.9676, 0.9346], ["O", 0.1502, 0.2593, 0.8547], ["O", 0.854, 0.4458, 0.7882], ["O", 0.52, 0.5255, 0.9651], ["O", 0.6728, 0.0104, 0.6913]]}, "structure_after_r2scan": {"lattice_angstrom": [[9.228, 5.328, 0.0], [-9.228, 5.328, 0.0], [0.0, 0.0, 45.73]], "sites_fractional": [["Si", 0.9996, 0.4979, 0.5988], ["Si", 0.1692, 0.8387, 0.5999], ["Si", 0.9943, 0.9962, 0.5999], ["Si", 0.1659, 0.3337, 0.5985], ["Si", 0.3332, 0.6631, 0.5996], ["Si", 0.335, 0.1676, 0.5989], ["Si", 0.4952, 0.4991, 0.6], ["Si", 0.6651, 0.8338, 0.5985], ["Si", 0.4972, 0.9977, 0.5996], ["Si", 0.6665, 0.3357, 0.5997], ["Si", 0.8368, 0.6665, 0.6007], ["Si", 0.8327, 0.1652, 0.5982], ["C", 0.1669, 0.6684, 0.5872], ["C", 0.3333, 0.0008, 0.5849], ["C", 0.1645, 0.1645, 0.5868], ["C", 0.3314, 0.4985, 0.5846], ["C", 0.498, 0.8315, 0.5857], ["C", 0.5002, 0.3351, 0.5859], ["C", 0.6672, 0.6658, 0.5872], ["C", 0.832, 0.9996, 0.5849], ["C", 0.666, 0.1669, 0.5865], ["C", 0.834, 0.5002, 0.5859], ["C", 0.0006, 0.8337, 0.5859], ["C", 0.9987, 0.3318, 0.5848], ["Si", 0.1668, 0.6673, 0.5448], ["Si", 0.333, 0.9999, 0.5441], ["Si", 0.1661, 0.1659, 0.5447], ["Si", 0.3331, 0.4997, 0.544], ["Si", 0.4993, 0.8328, 0.5444], ["Si", 0.5, 0.3338, 0.5445], ["Si", 0.6668, 0.6662, 0.5449], ["Si", 0.8333, 0.9999, 0.5439], ["Si", 0.6663, 0.1666, 0.5446], ["Si", 0.8334, 0.5001, 0.5445], ["Si", 0.0002, 0.8334, 0.5445], ["Si", 0.9996, 0.3329, 0.5439], ["C", 0.1667, 0.5, 0.5306], ["C", 0.3333, 0.8333, 0.5306], ["C", 0.1667, 1.0, 0.5306], ["C", 0.3333, 0.3333, 0.5306], ["C", 0.5, 0.6667, 0.5306], ["C", 0.5, 0.1667, 0.5306], ["C", 0.6667, 0.5, 0.5306], ["C", 0.8333, 0.8333, 0.5306], ["C", 0.6667, 1.0, 0.5306], ["C", 0.8333, 0.3333, 0.5306], ["C", 0.0, 0.6667, 0.5306], ["C", 0.0, 0.1667, 0.5306], ["Si", 0.1667, 0.5, 0.4891], ["Si", 0.3333, 0.8333, 0.4891], ["Si", 0.1667, 1.0, 0.4891], ["Si", 0.3333, 0.3333, 0.4891], ["Si", 0.5, 0.6667, 0.4891], ["Si", 0.5, 0.1667, 0.4891], ["Si", 0.6667, 0.5, 0.4891], ["Si", 0.8333, 0.8333, 0.4891], ["Si", 0.6667, 1.0, 0.4891], ["Si", 0.8333, 0.3333, 0.4891], ["Si", 0.0, 0.6667, 0.4891], ["Si", 0.0, 0.1667, 0.4891], ["C", 0.1667, 0.6667, 0.4754], ["C", 0.3333, 0.0, 0.4754], ["C", 0.1667, 0.1667, 0.4754], ["C", 0.3333, 0.5, 0.4754], ["C", 0.5, 0.8333, 0.4754], ["C", 0.5, 0.3333, 0.4754], ["C", 0.6667, 0.6667, 0.4754], ["C", 0.8333, 0.0, 0.4754], ["C", 0.6667, 0.1667, 0.4754], ["C", 0.8333, 0.5, 0.4754], ["C", 0.0, 0.8333, 0.4754], ["C", 0.0, 0.3333, 0.4754], ["Si", 0.1667, 0.6667, 0.4341], ["Si", 0.3333, 0.0, 0.4341], ["Si", 0.1667, 0.1667, 0.4341], ["Si", 0.3333, 0.5, 0.4341], ["Si", 0.5, 0.8333, 0.4341], ["Si", 0.5, 0.3333, 0.4341], ["Si", 0.6667, 0.6667, 0.4341], ["Si", 0.8333, 0.0, 0.4341], ["Si", 0.6667, 0.1667, 0.4341], ["Si", 0.8333, 0.5, 0.4341], ["Si", 0.0, 0.8333, 0.4341], ["Si", 0.0, 0.3333, 0.4341], ["C", 1.0, 0.5, 0.4204], ["C", 0.1667, 0.8333, 0.4204], ["C", 0.0, 0.0, 0.4204], ["C", 0.1667, 0.3333, 0.4204], ["C", 0.3333, 0.6667, 0.4204], ["C", 0.3333, 0.1667, 0.4204], ["C", 0.5, 0.5, 0.4204], ["C", 0.6667, 0.8333, 0.4204], ["C", 0.5, 1.0, 0.4204], ["C", 0.6667, 0.3333, 0.4204], ["C", 0.8333, 0.6667, 0.4204], ["C", 0.8333, 0.1667, 0.4204], ["Si", 1.0, 0.5, 0.379], ["Si", 0.1667, 0.8333, 0.379], ["Si", 0.0, 0.0, 0.379], ["Si", 0.1667, 0.3333, 0.379], ["Si", 0.3333, 0.6667, 0.379], ["Si", 0.3333, 0.1667, 0.379], ["Si", 0.5, 0.5, 0.379], ["Si", 0.6667, 0.8333, 0.379], ["Si", 0.5, 1.0, 0.379], ["Si", 0.6667, 0.3333, 0.379], ["Si", 0.8333, 0.6667, 0.379], ["Si", 0.8333, 0.1667, 0.379], ["C", 0.1667, 0.6667, 0.3652], ["C", 0.3333, 0.0, 0.3652], ["C", 0.1667, 0.1667, 0.3652], ["C", 0.3333, 0.5, 0.3652], ["C", 0.5, 0.8333, 0.3652], ["C", 0.5, 0.3333, 0.3652], ["C", 0.6667, 0.6667, 0.3652], ["C", 0.8333, 0.0, 0.3652], ["C", 0.6667, 0.1667, 0.3652], ["C", 0.8333, 0.5, 0.3652], ["C", 0.0, 0.8333, 0.3652], ["C", 0.0, 0.3333, 0.3652], ["H", 0.1667, 0.6667, 0.3418], ["H", 0.3333, 0.0, 0.3418], ["H", 0.1667, 0.1667, 0.3418], ["H", 0.3333, 0.5, 0.3418], ["H", 0.5, 0.8333, 0.3418], ["H", 0.5, 0.3333, 0.3418], ["H", 0.6667, 0.6667, 0.3418], ["H", 0.8333, 0.0, 0.3418], ["H", 0.6667, 0.1667, 0.3418], ["H", 0.8333, 0.5, 0.3418], ["H", 0.0, 0.8333, 0.3418], ["H", 0.0, 0.3333, 0.3418], ["Si", 0.0019, 0.5038, 0.9995], ["Si", 0.164, 0.8353, 0.9974], ["Si", 0.0037, 0.0013, 0.0006], ["Si", 0.1676, 0.3359, 0.9995], ["Si", 0.3318, 0.666, 0.0007], ["Si", 0.3319, 0.1662, 0.0005], ["Si", 0.502, 0.5019, 0.0], ["Si", 0.6688, 0.8309, 0.0011], ["Si", 0.5048, 0.9984, 0.9989], ["Si", 0.6618, 0.3292, 0.9991], ["Si", 0.8338, 0.6653, 0.0009], ["Si", 0.8314, 0.1635, 0.0004], ["C", 0.1666, 0.6699, 0.0133], ["C", 0.3353, 0.9985, 0.0121], ["C", 0.168, 0.1696, 0.0143], ["C", 0.3341, 0.5005, 0.0136], ["C", 0.5008, 0.8313, 0.0135], ["C", 0.4993, 0.3332, 0.0134], ["C", 0.6687, 0.6663, 0.0145], ["C", 0.8343, 0.9991, 0.0141], ["C", 0.6667, 0.1665, 0.0134], ["C", 0.8316, 0.4965, 0.0127], ["C", 0.9999, 0.8329, 0.0138], ["C", 0.9987, 0.3341, 0.0128], ["Si", 0.1665, 0.6678, 0.0547], ["Si", 0.3335, 0.9989, 0.0542], ["Si", 0.167, 0.1676, 0.0551], ["Si", 0.3333, 0.4995, 0.0549], ["Si", 0.4998, 0.8328, 0.0549], ["Si", 0.4998, 0.3332, 0.0548], ["Si", 0.6671, 0.6668, 0.0554], ["Si", 0.8337, 0.9996, 0.0552], ["Si", 0.6665, 0.1668, 0.0548], ["Si", 0.8329, 0.4987, 0.0547], ["Si", 0.0002, 0.8333, 0.0549], ["Si", 0.9996, 0.3335, 0.0547], ["C", 0.1667, 0.5, 0.0687], ["C", 0.3333, 0.8333, 0.0687], ["C", 0.1667, 1.0, 0.0687], ["C", 0.3333, 0.3333, 0.0687], ["C", 0.5, 0.6667, 0.0687], ["C", 0.5, 0.1667, 0.0687], ["C", 0.6667, 0.5, 0.0687], ["C", 0.8333, 0.8333, 0.0687], ["C", 0.6667, 1.0, 0.0687], ["C", 0.8333, 0.3333, 0.0687], ["C", 0.0, 0.6667, 0.0687], ["C", 0.0, 0.1667, 0.0687], ["Si", 0.1667, 0.5, 0.1101], ["Si", 0.3333, 0.8333, 0.1101], ["Si", 0.1667, 1.0, 0.1101], ["Si", 0.3333, 0.3333, 0.1101], ["Si", 0.5, 0.6667, 0.1101], ["Si", 0.5, 0.1667, 0.1101], ["Si", 0.6667, 0.5, 0.1101], ["Si", 0.8333, 0.8333, 0.1101], ["Si", 0.6667, 1.0, 0.1101], ["Si", 0.8333, 0.3333, 0.1101], ["Si", 0.0, 0.6667, 0.1101], ["Si", 0.0, 0.1667, 0.1101], ["C", 0.1667, 0.6667, 0.1239], ["C", 0.3333, 0.0, 0.1239], ["C", 0.1667, 0.1667, 0.1239], ["C", 0.3333, 0.5, 0.1239], ["C", 0.5, 0.8333, 0.1239], ["C", 0.5, 0.3333, 0.1239], ["C", 0.6667, 0.6667, 0.1239], ["C", 0.8333, 0.0, 0.1239], ["C", 0.6667, 0.1667, 0.1239], ["C", 0.8333, 0.5, 0.1239], ["C", 0.0, 0.8333, 0.1239], ["C", 0.0, 0.3333, 0.1239], ["Si", 0.1667, 0.6667, 0.1652], ["Si", 0.3333, 0.0, 0.1652], ["Si", 0.1667, 0.1667, 0.1652], ["Si", 0.3333, 0.5, 0.1652], ["Si", 0.5, 0.8333, 0.1652], ["Si", 0.5, 0.3333, 0.1652], ["Si", 0.6667, 0.6667, 0.1652], ["Si", 0.8333, 0.0, 0.1652], ["Si", 0.6667, 0.1667, 0.1652], ["Si", 0.8333, 0.5, 0.1652], ["Si", 0.0, 0.8333, 0.1652], ["Si", 0.0, 0.3333, 0.1652], ["C", 1.0, 0.5, 0.1788], ["C", 0.1667, 0.8333, 0.1788], ["C", 0.0, 0.0, 0.1788], ["C", 0.1667, 0.3333, 0.1788], ["C", 0.3333, 0.6667, 0.1788], ["C", 0.3333, 0.1667, 0.1788], ["C", 0.5, 0.5, 0.1788], ["C", 0.6667, 0.8333, 0.1788], ["C", 0.5, 1.0, 0.1788], ["C", 0.6667, 0.3333, 0.1788], ["C", 0.8333, 0.6667, 0.1788], ["C", 0.8333, 0.1667, 0.1788], ["Si", 1.0, 0.5, 0.2202], ["Si", 0.1667, 0.8333, 0.2202], ["Si", 0.0, 0.0, 0.2202], ["Si", 0.1667, 0.3333, 0.2202], ["Si", 0.3333, 0.6667, 0.2202], ["Si", 0.3333, 0.1667, 0.2202], ["Si", 0.5, 0.5, 0.2202], ["Si", 0.6667, 0.8333, 0.2202], ["Si", 0.5, 1.0, 0.2202], ["Si", 0.6667, 0.3333, 0.2202], ["Si", 0.8333, 0.6667, 0.2202], ["Si", 0.8333, 0.1667, 0.2202], ["C", 0.1667, 0.6667, 0.234], ["C", 0.3333, 0.0, 0.234], ["C", 0.1667, 0.1667, 0.234], ["C", 0.3333, 0.5, 0.234], ["C", 0.5, 0.8333, 0.234], ["C", 0.5, 0.3333, 0.234], ["C", 0.6667, 0.6667, 0.234], ["C", 0.8333, 0.0, 0.234], ["C", 0.6667, 0.1667, 0.234], ["C", 0.8333, 0.5, 0.234], ["C", 0.0, 0.8333, 0.234], ["C", 0.0, 0.3333, 0.234], ["H", 0.1667, 0.6667, 0.2574], ["H", 0.3333, 0.0, 0.2574], ["H", 0.1667, 0.1667, 0.2574], ["H", 0.3333, 0.5, 0.2574], ["H", 0.5, 0.8333, 0.2574], ["H", 0.5, 0.3333, 0.2574], ["H", 0.6667, 0.6667, 0.2574], ["H", 0.8333, 0.0, 0.2574], ["H", 0.6667, 0.1667, 0.2574], ["H", 0.8333, 0.5, 0.2574], ["H", 0.0, 0.8333, 0.2574], ["H", 0.0, 0.3333, 0.2574], ["Ta", 0.1824, 0.8414, 0.8586], ["O", 0.8609, 0.6736, 0.6363], ["O", 0.982, 0.7609, 0.8549], ["O", 0.176, 0.8642, 0.6366], ["O", 0.1075, 0.467, 0.8062], ["Ta", 0.6771, 0.6825, 0.7072], ["Ta", 0.4495, 0.7465, 0.8851], ["N", 0.143, 0.8397, 0.9593], ["O", 0.2895, 0.5238, 0.7538], ["O", 0.9339, 0.469, 0.8533], ["O", 0.1474, 0.8679, 0.9038], ["O", 0.5048, 0.9222, 0.908], ["Ta", 0.9595, 0.0957, 0.8797], ["O", 0.2896, 0.7525, 0.8705], ["O", 0.1645, 0.0333, 0.682], ["O", 0.6536, 0.2343, 0.7383], ["Ta", 0.2165, 0.7356, 0.7138], ["O", 0.3436, 0.931, 0.7001], ["O", 0.3244, 0.5836, 0.9098], ["O", 0.6824, 0.0265, 0.7567], ["O", 0.4678, 0.8208, 0.7944], ["O", 0.9693, 0.144, 0.6795], ["O", 0.6704, 0.3484, 0.6353], ["O", 0.3161, 0.6538, 0.9648], ["O", 0.6093, 0.7675, 0.9126], ["Ta", 0.3661, 0.0347, 0.6598], ["O", 0.0566, 0.7271, 0.6941], ["O", 0.4029, 0.1425, 0.9162], ["O", 0.0774, 0.5914, 0.9092], ["O", 0.7005, 0.5226, 0.7014], ["O", 0.9673, 0.9758, 0.6358], ["Ta", 0.5915, 0.3008, 0.9226], ["Ta", 0.458, 0.6903, 0.7636], ["Ta", 0.991, 0.3311, 0.6601], ["O", 0.8564, 0.3438, 0.6847], ["Ta", 0.8931, 0.8113, 0.8236], ["O", 0.2686, 0.6384, 0.6897], ["Ta", 0.9017, 0.3966, 0.8922], ["O", 0.7585, 0.8735, 0.8065], ["O", 0.6985, 0.2476, 0.8965], ["Hf", 0.1328, 0.3248, 0.7684], ["N", 0.4785, 0.9956, 0.6366], ["Hf", 0.555, 0.0266, 0.7199], ["O", 0.2451, 0.2618, 0.7928], ["O", 0.3186, 0.1561, 0.9652], ["Hf", 0.6687, 0.6434, 0.9351], ["O", 0.0241, 0.3383, 0.9122], ["O", 0.6738, 0.8251, 0.9645], ["Hf", 0.0498, 0.625, 0.7915], ["Hf", 0.6862, 0.3621, 0.6773], ["Ta", 0.0032, 0.1582, 0.9418], ["N", 0.1515, 0.3454, 0.9615], ["Ta", 0.7831, 0.2278, 0.7651], ["O", 0.8262, 0.1418, 0.9642], ["Ta", 0.3541, 0.5255, 0.6646], ["O", 0.893, 0.2225, 0.8612], ["N", 0.5207, 0.6529, 0.6863], ["O", 0.4833, 0.5794, 0.7958], ["O", 0.8249, 0.4791, 0.92], ["Ta", 0.9249, 0.3234, 0.8233], ["O", 0.8775, 0.9318, 0.8587], ["Ta", 0.7925, 0.9703, 0.6644], ["O", 0.9986, 0.4765, 0.6347], ["Ta", 0.2044, 0.0289, 0.9334], ["O", 0.3417, 0.1644, 0.6348], ["Ta", 0.2338, 0.1661, 0.8281], ["O", 0.8681, 0.7439, 0.9147], ["O", 0.641, 0.312, 0.9629], ["N", 0.0232, 0.0199, 0.9633], ["O", 0.6274, 0.7122, 0.746], ["O", 0.4375, 0.3232, 0.8359], ["O", 0.9526, 0.2027, 0.7954], ["O", 0.5342, 0.9943, 0.9637], ["N", 0.8368, 0.8454, 0.6874], ["O", 0.5251, 0.1706, 0.687], ["O", 0.8451, 0.1623, 0.6351], ["N", 0.8264, 0.0543, 0.9128], ["O", 0.1809, 0.7678, 0.82], ["O", 0.1548, 0.2095, 0.7349], ["O", 0.4547, 0.6018, 0.8592], ["O", 0.4226, 0.8168, 0.7371], ["O", 0.3342, 0.645, 0.635], ["O", 0.7098, 0.1519, 0.8103], ["Ta", 0.9922, 0.6914, 0.932], ["O", 0.151, 0.3898, 0.6862], ["O", 0.0709, 0.9855, 0.8142], ["Ta", 0.6368, 0.945, 0.8148], ["O", 0.1591, 0.341, 0.6344], ["O", 0.6708, 0.8521, 0.6342], ["O", 0.9184, 0.7074, 0.7932], ["O", 0.3529, 0.3457, 0.6838], ["Hf", 0.0001, 0.8267, 0.664], ["Ta", 0.177, 0.5157, 0.9383], ["O", 0.7158, 0.621, 0.8358], ["O", 0.2891, 0.0376, 0.8497], ["O", 0.0194, 0.5278, 0.9631], ["Ta", 0.5203, 0.5237, 0.8316], ["O", 0.1312, 0.6741, 0.7522], ["O", 0.8313, 0.6566, 0.9648], ["O", 0.5739, 0.4573, 0.9111], ["O", 0.4724, 0.4956, 0.6353], ["N", 0.1071, 0.1169, 0.9097], ["O", 0.9558, 0.3101, 0.7451], ["Ta", 0.1684, 0.2057, 0.695], ["O", 0.5805, 0.8909, 0.8522], ["Ta", 0.6493, 0.9532, 0.9353], ["O", 0.1331, 0.2189, 0.8521], ["O", 0.8524, 0.4061, 0.793], ["O", 0.5192, 0.5185, 0.965], ["O", 0.6713, 0.9985, 0.6905]]}, "definitions": "The barrier for holes is the channel's valence edge less the insulator's, and that for electrons is the insulator's conduction edge less the channel's. By our own rule, the glass's valence edge passes over one filled level for every 20 anions, which in oxides usually puts it 0.2 to 0.7 eV under the highest, and with nitrogen can put it further. Its conduction edge passes over up to as many empty levels that are spread over fewer than ten atoms.", "run_times": ["r²SCAN and HSE06 on the channel's crystal (8 atoms): 8 s on 16 vCPUs (Intel Xeon).", "melt, quench and vibrations of the glass with PET-MAD, 6 runs (99 atoms): 874 to 940 s each on 4 vCPUs (Intel Xeon).", "r²SCAN relaxation of the glass in the DFT code, 6 runs (99 atoms): 133 to 1,050 s each on 16 vCPUs (AMD EPYC, Intel Xeon).", "levels of the glass in the DFT code, once with HSE06 and twice with dielectric-dependent PBE0, 6 runs (99 atoms): 275 to 479 s each on 16 vCPUs (AMD EPYC, Intel Xeon).", "melt and quench of the insulator on the channel with PET-MAD, 10 runs (278 atoms): 1,269 to 2,013 s each on 16 vCPUs (AMD EPYC).", "r²SCAN relaxation of the stack in the DFT code, 10 runs (374 atoms): 279 to 721 s each on 16 vCPUs (AMD EPYC, Intel Xeon)."]}